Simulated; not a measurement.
{"formula": "CsZrPS5", "space_group": "P-1", "property": "band gap under pressure", "method": {"name": "r²SCAN+rVV10, from cells of slightly less and more volume with the shape and atoms relaxed, at 0 K", "program": "dft", "known_error": "In our tests of r²SCAN on nine mostly stiff crystals without moments, the gap's dE/d ln V was on average 1.0 eV from the measured one and its dE/dP 7 meV per GPa, though a soft crystal's error per GPa can be many times that."}, "notes": ["The remaining notes are on the crystal's structure and ground state.", "The gap in r²SCAN+rVV10 is typically 20 to 30% too narrow, by our tests."], "caution": "The crystal's structure or ground state is in some doubt; see the notes after the results.", "structure": {"cell": {"a": 6.633, "b": 7.526, "c": 9.255, "alpha": 104.8, "beta": 97.99, "gamma": 91.69}, "sites": [["Cs", "2i", 0.2369, 0.1729, 0.4858], ["Zr", "2i", -0.002, 0.2271, 0.0012], ["P", "2i", 0.2187, 0.5916, 0.2707], ["S", "2i", 0.0919, 0.446, 0.8227], ["S", "2i", 0.1667, 0.9647, 0.8658], ["S", "2i", 0.2587, 0.6662, 0.4939], ["S", "2i", 0.3388, 0.7857, 0.1784], ["S", "2i", 0.3361, 0.3458, 0.1766]], "relaxed_in": "r²SCAN+rVV10", "starting_structure": "a guess, made by putting other elements into another crystal's structure, and relaxing or resizing it with learned potentials"}, "values": {"gap_slope_with_pressure_meV_per_GPa": -156, "gap_slope_with_log_volume_eV": 1.55, "least_direct_gap_slope_with_log_volume_eV": 1.58, "hydrostatic_bulk_modulus_GPa": 9.9}, "ground_state": {"method": "r²SCAN+rVV10", "program": "dft", "energy_above_hull_meV_per_atom": 0, "band_gap_eV": 2.08, "magnetic_order": "none"}, "notes_on_the_results": {"notes": ["With 2% less and more volume (steps of 0.02 in ln V), and the shape and atoms relaxed, the pressure changes by +0.23 and −0.17 GPa, which is a bulk modulus of 9.9 GPa. Each 1% of volume changes a by 0.66%, b by 0.08% and c by 0.46%, and the angles too.", "The r²SCAN+rVV10 gap changes by −32 meV when squeezed and by +30 meV when stretched, so dE/d ln V is 1.55 eV and dE/dP is −155.8 meV per GPa.", "The least direct gap changes by −34 meV when squeezed and by +29 meV when stretched, so its dE/d ln V is 1.58 eV and its dE/dP is −158.8 meV per GPa.", "The remaining notes are on the crystal's structure and ground state.", "The crystal's relaxation moved far from the starting structure."]}, "run_times": {"this_property": ["r²SCAN+rVV10 relaxation in a fixed cell, 11 runs (16 atoms, 96 k-points): from 26 s (6 steps) to 65 s (7 steps) on 16 vCPUs (Intel Xeon), summing to 7.2 min.", "r²SCAN+rVV10 single point with band energies, 3 runs (16 atoms, 24 k-points, bands at 53 k-points): 9 to 10 s each on 16 vCPUs (Intel Xeon), summing to 29 s.", "Together these used 2.1 vCPU-hours."]}}